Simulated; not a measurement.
{"formula": "BiTiSbO6", "space_group": "P-31c", "property": "effective masses", "method": {"name": "r²SCAN without spin–orbit coupling or phonons, as the bare bands' conductivity masses, averaged over each edge's carriers at 300 K", "program": "The DFT code and BoltzTraP2 26.3.1", "known_error": "Without spin–orbit coupling, masses in compounds of Tl, Pb, Bi, Po or At can be far off, and in our tests on two lead chalcogenides were about four times the measured ones or more."}, "notes": ["A carrier's mass is the harmonic mean over directions.", "The distance to the next band is the least at one k-point, among the states within 0.1 eV of the edge.", "Spin–orbit coupling on its heavy atoms can change the masses markedly.", "The remaining notes are on the crystal's structure and ground state.", "With spin–orbit coupling a gap in r²SCAN is usually too narrow, so it needn't be nearer the real one than the gap without."], "values": {"electron_mass_mₑ": 0.73, "electron_masses_by_direction_mₑ": {"in the ab plane": 0.59, "along c": 1.5}, "electron_density_of_states_mass_mₑ": 0.75, "effective_density_of_conduction_states_at_300_K_per_cm3": 1.6e+19, "conduction_bottom_at": "Γ", "distance_to_the_next_conduction_band_eV": 0.2, "hole_mass_mₑ": 0.63, "hole_masses_by_direction_mₑ": {"in the ab plane": 0.7, "along c": 0.53}, "hole_density_of_states_mass_mₑ": 0.62, "effective_density_of_valence_states_at_300_K_per_cm3": 1.2e+19, "valence_top_at": "Γ", "distance_to_the_next_valence_band_eV": 1.13}, "structure": {"cell": {"a": 5.231, "c": 9.919}, "sites": [["Bi", "2b", 0, 0, 0], ["Ti", "2c", "1/3", "2/3", 0.25], ["Sb", "2d", "2/3", "1/3", 0.25], ["O", "12i", 0.0023, 0.3715, 0.1413]], "relaxed_in": "r²SCAN", "starting_structure": "a calculated one from the Alexandria database"}, "ground_state": {"method": "r²SCAN", "program": "dft", "energy_above_hull_meV_per_atom": 27, "magnetic_order": "none"}, "notes_on_the_results": {"notes": ["The remaining notes are on the crystal's structure and ground state.", "Without spin–orbit coupling, a wide gap in r²SCAN of an oxide of Bi is typically within about 10% of the measured edge of absorption."]}, "run_times": {"this_property": ["r²SCAN single point with band energies, 2 runs (18 atoms, 48 k-points): 15 s (bands at 41 k-points) and 18 s (bands at 40 k-points) on 4 vCPUs (AMD EPYC).", "r²SCAN single point with band energies, 3 runs (18 atoms, 48 k-points): from 9 s (bands at 53 k-points) to 17 s (bands at 320 k-points) on 16 vCPUs (AMD EPYC), summing to 41 s.", "BoltzTraP2, band interpolation and Boltzmann transport (18 atoms, 3 bands, 110 irreducible k-points): 4 s on 4 vCPUs (AMD EPYC).", "Together these used 13 vCPU-minutes."]}}